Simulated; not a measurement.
{"formula": "Ag2MgGeO4", "space_group": "I-4", "property": "surface energy and band edges", "of": {"face": "(0 0 1)", "terminations": ["half a plane of AgMg, with 2 O at 1.14 Å beneath it as cut", "half a plane of AgMg, with 2 O at 1.14 Å beneath it as cut"]}, "method": {"name": "r²SCAN on a slab, with HSE06 for the band edges that are marked so", "program": "dft", "known_error": "In our tests on ten faces, ionisation energies were on average 0.4 eV off in HSE06 and 0.8 in r²SCAN, and up to 1.1 and 1.7 too low (MgO), and seven faces' affinities 0.3 and 0.4 eV off on average, and up to 0.9 and 1.2; the surface energy is untested."}, "notes": ["The band edges are the crystal's own, and leave out the face's states in the gap, which either side may hold.", "The cut leaves half of one plane on each side, and a face that ends in a whole plane can have very different values.", "The cut breaks 7.8 Ag–O (2.37 Å) and 7.8 Mg–O (1.95 Å) bonds per nm², for the two new faces together.", "The slab's two sides end in the same planes, but their atoms may lie differently, so its energy and stress are their means, and any pair of numbers has one for each.", "The slab is bare and stoichiometric. A learned potential (PET-OMat) chose its cut and starting positions, from which r²SCAN relaxed it, with its middle held. A reconstruction may have been missed.", "The remaining notes are on the crystal's structure and ground state.", "r²SCAN puts Cu's and Ag's filled d levels too high, so such a compound's gap is typically 0.8 to 1.5 eV too narrow, and can close."], "caution": "Some of these results are doubtful; see the notes after them.", "values": {"mean_surface_energy_J_per_m2": 1.29, "ionisation_energy_eV": [6.3, 5.8], "electron_affinity_eV": [5.48, 4.99], "ionisation_energy_hse06_eV": [7.12, 6.64], "electron_affinity_hse06_eV": [5.14, 4.66], "filled_surface_states_above_valence_top_eV": 0.58, "mean_tensile_surface_stress_averaged_over_directions_N_per_m": -1.4, "outer_atoms_move_out_from_slab_middle_A": [{"Ag": -0.63, "Mg": -1.58}, {"Ag": -0.62, "Mg": -1.21}]}, "structure": {"cell": {"a": 5.054, "c": 8.599}, "sites": [["Ag", "2a", 0, 0, 0], ["Ag", "2c", 0, 0.5, 0.25], ["Mg", "2b", 0, 0, 0.5], ["Ge", "2d", 0, 0.5, 0.75], ["O", "8g", 0.1624, 0.2665, 0.6324]], "relaxed_in": "r²SCAN", "starting_structure": "a calculated one from the Alexandria database", "slab": {"atoms": 80, "thickness_A": 21.5, "surface_cell": {"a": 5.05, "b": 10.11, "gamma": 90.0}}}, "ground_state": {"method": "r²SCAN", "program": "dft", "energy_above_hull_meV_per_atom": 42, "magnetic_order": "none"}, "notes_on_the_results": {"notes": ["Relaxing moves Mg atoms by up to 1.9 Å, so the values are of a face that has rearranged, and may no longer end as it was cut."]}, "run_times": {"this_property": ["The learned potential PET-OMat, first guess at the structure, which DFT may not use (8 atoms): 7 s on 4 vCPUs (Intel Xeon).", "The learned potential PET-OMat, screening and relaxations of candidate slabs, 5 runs (at most 128 atoms): from 1.9 min (1 face) to 11 min (14 faces) on 16 vCPUs (AMD EPYC), summing to 19 min.", "r²SCAN single point, 22 runs: from 9 s (16 atoms, 144 k-points) to 8.8 min (80 atoms, 66 k-points, cell with vacuum) on 16 vCPUs, summing to 45 min.", "r²SCAN single point, 4 runs: from 24 s (8 atoms, 360 k-points) to 91 s (40 atoms, 8 k-points, cell with vacuum) on 4 vCPUs (Intel Xeon), summing to 3.4 min.", "r²SCAN single point, 4 runs: from 26 s (8 atoms, 312 k-points) to 3.8 min (40 atoms, 24 k-points, cell with vacuum) on 4 vCPUs (Intel Xeon), summing to 6.5 min.", "r²SCAN single point (16 atoms, 990 k-points): 5 s on one H100 GPU.", "r²SCAN relaxation in a fixed cell (40 atoms, 15 k-points, cell with vacuum, 7 steps): 6.7 min on 4 vCPUs (AMD EPYC 7R43).", "r²SCAN relaxation in a fixed cell, 3 runs (15 k-points, cell with vacuum): from 1.8 min (48 atoms, 8 steps) to 3.2 min (80 atoms, 7 steps) on 16 vCPUs (Intel Xeon), summing to 6.8 min.", "r²SCAN single point with band energies, 2 runs (bands at 22 k-points, cell with vacuum): 88 s (80 atoms, 18 k-points) and 2.6 min (56 atoms, 24 k-points) on 16 vCPUs.", "r²SCAN single point with band energies, 2 runs (8 atoms, bands at 1 k-point): 9 s (128 k-points) and 11 s (6×6×6 k-mesh) on 4 vCPUs (Intel Xeon).", "HSE06 single point with band energies (8 atoms, 128 k-points, bands at 1 k-point): 27 s on 16 vCPUs (Intel Xeon).", "HSE06 single point, 2 runs (8 k-points, cell with vacuum): 60 s (40 atoms) and 2.1 min (48 atoms) on 16 vCPUs (AMD EPYC).", "Together these used 22 vCPU-hours and 5 s of an H100.", "These runs were for 7 cuts of its faces together."]}}